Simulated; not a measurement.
{"formula": "Co4PdSe8", "space_group": "F-43m", "property": "relaxed structure and formation energy", "method": {"name": "r²SCAN", "program": "dft", "known_error": "On compounds other than oxides and halides in our tests, it missed measured formation enthalpies by 0.06 eV per atom and volumes by 1.6% on average. Its competing phases and elements may have used any of our builds. Put on one zero, their energies agreed within 0.13 meV per atom in nine of ten, but about one magnetic run in fifty ended in another state."}, "notes": ["A learned potential took the relaxation's first steps, and DFT finished it. No distortion of lower symmetry was looked for, except any that an order of spins or orbitals brings, so the crystal may be unstable against one.", "The hull is built from a list of measured and predicted phases of these elements, in the same method. Most of those were relaxed by a learned potential and then loosely by DFT, which in a few left the potential's cell as it was.", "In our tests the cohesive energies of 22 transition metals missed by 0.4 eV per atom on average, and a compound carries its elements' errors in proportion.", "The states at the Fermi level are averaged over about 0.1 eV.", "A label such as Se1 counts that element's sites, in the structure's order.", "Our list of phases has no other structure of this formula, so none was compared."], "values": {"formation_energy_eV_per_atom": -0.313, "energy_above_hull_meV_per_atom": 32, "cohesive_energy_eV_per_atom": 3.64, "band_gap_eV": 0.0, "states_at_fermi_level_per_eV_per_atom": 0.39, "unenhanced_sommerfeld_coefficient_mJ_per_K2_per_mol_of_atoms": 0.92, "density_g_per_cm3": 6.52, "volume_Å3_per_atom": 19.07, "magnetic_order": "none", "dimensions_of_bonding": 3, "is_polar": false, "nearest_neighbours_Å": {"Co–Se": 2.34, "Pd–Se": 2.41}, "neighbours": {"Co": "6 Se (3 at 2.34 and 3 at 2.40 Å) [CoSe₆ octahedron, angles 81 to 96°]", "Pd": "4 Se at 2.41 Å [PdSe₄ tetrahedron]", "Se1": "3 Co at 2.40 Å and 1 Pd at 2.41 Å", "Se2": "3 Co at 2.34 Å"}, "shortest_distances_of_other_pairs_Å": {"Co–Co": 3.43}, "lowest_mixture_of_other_formulas": [{"formula": "CoSe2", "space_group": "Pnnm", "share_of_atoms": 0.577, "formation_energy_eV_per_atom": -0.335, "structure_is_from": "the Materials Project"}, {"formula": "Co3Se4", "space_group": "Fd-3m", "share_of_atoms": 0.269, "formation_energy_eV_per_atom": -0.339, "structure_is_from": "the Materials Project"}, {"formula": "PdSe", "space_group": "P4_2/m", "share_of_atoms": 0.154, "formation_energy_eV_per_atom": -0.389, "structure_is_from": "the Materials Project"}], "energy_above_that_mixture_meV_per_atom": 32}, "structure": {"cell": {"a": 9.973}, "sites": [["Co", "16e", 0.3785, 0.3785, 0.3785], ["Pd", "4a", 0, 0, 0], ["Se", "16e", 0.1394, 0.1394, 0.1394], ["Se", "16e", 0.6132, 0.6132, 0.6132]], "relaxed_in": "r²SCAN", "before_relaxation": {"source": "a calculated one from the Alexandria database", "space_group": "F-43m", "cell": {"a": 10.043}, "sites": [["Co", "16e", 0.3786, 0.3786, 0.3786], ["Pd", "4a", 0, 0, 0], ["Se", "16e", 0.14, 0.14, 0.14], ["Se", "16e", 0.6127, 0.6127, 0.6127]]}}, "notes_on_the_results": {"notes": ["Through its 6 Se, Co shares edges with 6 Co, and corners with 3 Pd. Through its 4 Se, Pd shares corners with 12 Co.", "The formation energy is relative to ferromagnetic fcc Co (lower in r²SCAN than its usual form), fcc Pd (ferromagnetic in r²SCAN, unlike the real metal; the moments lower that metal by about 10 meV per Pd atom) and trigonal Se.", "No lower state came from starting with parallel or opposed spins."]}, "run_times": {"relaxation_and_ground_state": ["The learned potential PET-OMat, first guess at the structure, which DFT may not use (13 atoms): 15 s on 4 vCPUs (AMD EPYC).", "r²SCAN single point, 7 runs (13 atoms): from 14 s (6×6×6 k-mesh, light settings) to 45 s (4×4×4 k-mesh, spin-polarised) on 4 vCPUs, summing to 3.5 min.", "r²SCAN single point, 8 runs (spin-polarised, light settings): from 20 s (13 atoms, 6×6×6 k-mesh) to 80 s (26 atoms, 108 k-points) on 16 vCPUs, summing to 5.5 min.", "r²SCAN relaxation (13 atoms, 6×6×6 k-mesh, 5 steps): 12 s on 16 vCPUs (AMD EPYC).", "r²SCAN single point with band energies (13 atoms, 6×6×6 k-mesh, bands at 45 k-points): 38 s on 4 vCPUs (AMD EPYC).", "Together these used 1.8 vCPU-hours."]}}